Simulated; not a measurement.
{"formula": "Mg14NbBi", "space_group": "P-6m2", "property": "electric field gradients and quadrupole couplings", "method": {"name": "r²SCAN", "program": "dft", "known_error": "In our tests on 74 crystals, none a known magnet or with a U, 83 quadrupole couplings lay typically 10% from the measured ones, but small ones can be far off, and in four salts with nearly degenerate d orbitals Fe's Mössbauer splittings were mostly 1.6 to 3 times too large."}, "notes": ["Spin–orbit coupling is left out, which can move the gradients at and beside Bi. In our tests it moved some heavy elements' by next to nothing, and Bi's in Bi₂Se₃ by over half.", "The gradients are those of the magnetic state, whose order, uneven filling of the orbitals or slight distortion can give a site a gradient or an asymmetry that the structure's symmetry forbids.", "The remaining notes are on the crystal's structure and ground state.", "r²SCAN can give a metal moments that are too large, or that the real one lacks, and can choose the wrong order."], "caution": "Some of these results are doubtful; see the notes after them.", "structure": {"cell": {"a": 6.346, "c": 10.245}, "sites": [["Mg", "2g", 0, 0, 0.2481], ["Mg", "3j", 0.8325, 0.1675, 0], ["Mg", "3k", 0.8337, 0.1663, 0.5], ["Mg", "6n", 0.4968, 0.5032, 0.2419], ["Nb", "1c", "1/3", "2/3", 0], ["Bi", "1d", "1/3", "2/3", 0.5]], "relaxed_in": "r²SCAN", "starting_structure": "a calculated one from the Alexandria database"}, "values": {"sites": null}, "ground_state": {"method": "r²SCAN", "program": "dft", "energy_above_hull_meV_per_atom": 94, "magnetic_order": "antiferromagnetic"}, "notes_on_the_results": {"notes": ["The gradients are for atoms at rest. Vzz is the tensor's principal value of largest size, in 10²¹ V/m², and η its asymmetry. C_Q is the size of eQVzz/h, for ²⁰⁹Bi, which has spin 9/2 and Q = −422 mb (arXiv:2503.19488). A site's number counts its element's sites in the structure's order. None is given as a value, since a gradient at Bi didn't settle.", "The gradient at Bi didn't settle, since its Vzz of about −5.05 changes by 1.27 on a coarser mesh of k-points.", "Vzz at other sites: Mg1 +0.07, Mg2 −1.94 to −1.79, Mg3 +0.80, Mg4 −0.93, Nb −2.10.", "At another element's site that isn't called unsure, a coarser mesh of k-points may change the gradient by up to a quarter, or by 0.04 × 10²¹ V/m² where it is small.", "The remaining notes are on the crystal's structure and ground state.", "Learned potentials relaxed some other structures of this formula and put them higher, and DFT didn't calculate them, so one may still be lower.", "A non-collinear magnetic order, of which none was calculated, is likely to be lower.", "In its magnetic order, a distortion shifts atoms by up to 0.02 Å, which is averaged out in the structure that is given."]}, "run_times": {"this_property": ["r²SCAN single point with electric field gradients, 2 runs (32 atoms, spin-polarised, 800 eV cutoff): 5.6 min (135 k-points) and 6.1 min (80 k-points) on 16 vCPUs (Intel Xeon)."]}}